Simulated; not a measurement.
{"formula": "SrB5O7F3", "space_group": "Cmc2_1", "property": "infrared spectrum", "method": {"name": "r²SCAN, from the harmonic vibrations at Γ and the Born charges", "program": "dft", "known_error": "In our tests of r²SCAN on 200 measured infrared and Raman lines of 41 crystals, half of the frequencies were within 1.6% and nine in ten within 7%, soft ones worst, but no intensity was compared with a measurement."}, "notes": ["By symmetry, the optical modes are 22A2, seen in Raman spectra alone; and 25A1 + 21B1 + 25B2, seen in both Raman and infrared spectra.", "Only a few kinds of bond are examined in naming a mode's motion, so it may also stretch others.", "The lines are at their harmonic, transverse frequencies. Stability away from Γ wasn't calculated. Intensities are areas, averaged over directions and for a mole of the formula as it's written. A relative one has the largest as 100, and is null where symmetry forbids the line. Brackets give the direction of the field that is absorbed. Only the main shares of the kinetic energy are given.", "The remaining notes are on the crystal's structure and ground state.", "The gap in r²SCAN is typically 20 to 30% too narrow, by our tests."], "caution": "Some of these results are doubtful; see the notes after them.", "structure": {"cell": {"a": 10.018, "b": 8.666, "c": 8.096}, "sites": [["Sr", "4a", 0, 0.2417, 0], ["B", "4a", 0, 0.1744, 0.3833], ["B", "8b", 0.1349, 0.3559, 0.5792], ["B", "8b", 0.2339, 0.2338, 0.3262], ["O", "4a", 0, 0.3082, 0.5037], ["O", "8b", 0.1145, 0.1765, 0.2761], ["O", "8b", 0.1493, 0.2881, 0.7417], ["O", "8b", 0.243, 0.3136, 0.471], ["F", "4a", 0, 0.0384, 0.481], ["F", "8b", 0.1316, 0.4806, 0.0928]], "relaxed_in": "r²SCAN", "starting_structure": "a calculated one from the Open Quantum Materials Database"}, "values": {"infrared_active_lines": 71, "strongest_line_cm-1": 1023, "its_intensity_km_per_mol": 1878, "total_intensity_km_per_mol": 12546, "highest_polar_longitudinal_frequency_cm-1": 1492, "lines": [{"frequency_cm-1": 32, "symmetry": "A2", "relative_intensity": null, "raman_active": true, "kinetic_energy": "F 53%, O 38%"}, {"frequency_cm-1": 86, "symmetry": "A1 (∥ c)", "relative_intensity": 0, "raman_active": true, "kinetic_energy": "Sr 49%, F 24%, O 20%"}, {"frequency_cm-1": 92, "symmetry": "B1 (∥ a)", "relative_intensity": 0, "raman_active": true, "kinetic_energy": "F 49%, O 37%"}, {"frequency_cm-1": 106, "symmetry": "B2 (∥ b)", "relative_intensity": 0, "raman_active": true, "kinetic_energy": "F 35%, Sr 30%, O 28%"}, {"frequency_cm-1": 110, "symmetry": "A1 (∥ c)", "relative_intensity": 0, "raman_active": true, "kinetic_energy": "F 46%, O 37%"}, {"frequency_cm-1": 114, "symmetry": "A2", "relative_intensity": null, "raman_active": true, "kinetic_energy": "F 53%, O 27%, Sr 17%"}, {"frequency_cm-1": 118, "symmetry": "B1 (∥ a)", "relative_intensity": 0, "raman_active": true, "kinetic_energy": "O 53%, F 36%"}, {"frequency_cm-1": 135, "symmetry": "B2 (∥ b)", "relative_intensity": 0, "raman_active": true, "kinetic_energy": "F 44%, O 37%, Sr 17%"}, {"frequency_cm-1": 136, "symmetry": "A2", "relative_intensity": null, "raman_active": true, "kinetic_energy": "Sr 46%, O 24%, F 23%"}, {"frequency_cm-1": 149, "symmetry": "B1 (∥ a)", "relative_intensity": 0, "raman_active": true, "kinetic_energy": "F 55%, O 41%"}, {"frequency_cm-1": 151, "symmetry": "B2 (∥ b)", "relative_intensity": 5, "raman_active": true, "kinetic_energy": "Sr 65%, O 19%"}, {"frequency_cm-1": 157, "symmetry": "A1 (∥ c)", "relative_intensity": 0, "raman_active": true, "kinetic_energy": "O 49%, Sr 23%, F 22%"}, {"frequency_cm-1": 169, "symmetry": "A1 (∥ c)", "relative_intensity": 5, "raman_active": true, "kinetic_energy": "Sr 68%, O 19%"}, {"frequency_cm-1": 171, "symmetry": "B2 (∥ b)", "relative_intensity": 0, "raman_active": true, "kinetic_energy": "Sr 54%, F 28%, O 17%"}, {"frequency_cm-1": 179, "symmetry": "B1 (∥ a)", "relative_intensity": 6, "raman_active": true, "kinetic_energy": "Sr 61%, O 23%"}, {"frequency_cm-1": 181, "symmetry": "A1 (∥ c)", "relative_intensity": 0, "raman_active": true, "kinetic_energy": "O 37%, F 29%, Sr 24%"}, {"frequency_cm-1": 185, "symmetry": "A2", "relative_intensity": null, "raman_active": true, "kinetic_energy": "O 46%, Sr 33%"}, {"frequency_cm-1": 206, "symmetry": "A2", "relative_intensity": null, "raman_active": true, "kinetic_energy": "F 56%, O 33%"}, {"frequency_cm-1": 215, "symmetry": "B2 (∥ b)", "relative_intensity": 0, "raman_active": true, "kinetic_energy": "F 50%, O 42%"}, {"frequency_cm-1": 232, "symmetry": "A1 (∥ c)", "relative_intensity": 0, "raman_active": true, "kinetic_energy": "O 50%, F 46%"}, {"frequency_cm-1": 242, "symmetry": "A2", "relative_intensity": null, "raman_active": true, "kinetic_energy": "O 68%, B 20%"}, {"frequency_cm-1": 281, "symmetry": "B1 (∥ a)", "relative_intensity": 0, "raman_active": true, "kinetic_energy": "F 64%, O 24%"}, {"frequency_cm-1": 283, "symmetry": "A2", "relative_intensity": null, "raman_active": true, "kinetic_energy": "O 50%, F 36%"}, {"frequency_cm-1": 290, "symmetry": "B2 (∥ b)", "relative_intensity": 0, "raman_active": true, "kinetic_energy": "O 53%, F 35%"}, {"frequency_cm-1": 306, "symmetry": "B1 (∥ a)", "relative_intensity": 0, "raman_active": true, "kinetic_energy": "O 59%, F 33%"}, {"frequency_cm-1": 311, "symmetry": "A1 (∥ c)", "relative_intensity": 0, "raman_active": true, "kinetic_energy": "F 78%, O 15%"}, {"frequency_cm-1": 315, "symmetry": "B2 (∥ b)", "relative_intensity": 0, "raman_active": true, "kinetic_energy": "F 66%, O 26%"}, {"frequency_cm-1": 319, "symmetry": "A2", "relative_intensity": null, "raman_active": true, "kinetic_energy": "O 61%, F 27%"}, {"frequency_cm-1": 323, "symmetry": "A1 (∥ c)", "relative_intensity": 0, "raman_active": true, "kinetic_energy": "O 55%, F 32%"}, {"frequency_cm-1": 334, "symmetry": "B1 (∥ a)", "relative_intensity": 0, "raman_active": true, "kinetic_energy": "O 69%, F 23%"}, {"frequency_cm-1": 337, "symmetry": "B2 (∥ b)", "relative_intensity": 0, "raman_active": true, "kinetic_energy": "O 68%, F 17%"}, {"frequency_cm-1": 390, "symmetry": "A1 (∥ c)", "relative_intensity": 0, "raman_active": true, "kinetic_energy": "O 78%"}, {"frequency_cm-1": 403, "symmetry": "B2 (∥ b)", "relative_intensity": 0, "raman_active": true, "kinetic_energy": "O 61%, F 20%, B 19%"}, {"frequency_cm-1": 416, "symmetry": "B1 (∥ a)", "relative_intensity": 1, "raman_active": true, "kinetic_energy": "O 58%, B 25%, F 17%"}, {"frequency_cm-1": 427, "symmetry": "A2", "relative_intensity": null, "raman_active": true, "kinetic_energy": "O 62%, B 22%, F 17%"}, {"frequency_cm-1": 432, "symmetry": "B2 (∥ b)", "relative_intensity": 0, "raman_active": true, "kinetic_energy": "O 72%, B 16%"}, {"frequency_cm-1": 453, "symmetry": "A2", "relative_intensity": null, "raman_active": true, "kinetic_energy": "O 54%, F 25%, B 22%"}, {"frequency_cm-1": 471, "symmetry": "A1 (∥ c)", "relative_intensity": 0, "raman_active": true, "kinetic_energy": "O 66%, F 19%"}, {"frequency_cm-1": 493, "symmetry": "A1 (∥ c)", "relative_intensity": 0, "raman_active": true, "kinetic_energy": "O 58%, F 32%"}, {"frequency_cm-1": 499, "symmetry": "B1 (∥ a)", "relative_intensity": 0, "raman_active": true, "kinetic_energy": "O 51%, F 38%"}, {"frequency_cm-1": 512, "symmetry": "B2 (∥ b)", "relative_intensity": 1, "raman_active": true, "kinetic_energy": "O 55%, F 29%, B 16%"}, {"frequency_cm-1": 526, "symmetry": "A2", "relative_intensity": null, "raman_active": true, "kinetic_energy": "F 50%, O 39%"}, {"frequency_cm-1": 538, "symmetry": "B1 (∥ a)", "relative_intensity": 0, "raman_active": true, "kinetic_energy": "O 53%, B 32%"}, {"frequency_cm-1": 559, "symmetry": "A2", "relative_intensity": null, "raman_active": true, "kinetic_energy": "O 66%, B 23%"}, {"frequency_cm-1": 559, "symmetry": "A1 (∥ c)", "relative_intensity": 4, "raman_active": true, "kinetic_energy": "F 44%, O 34%, B 22%"}, {"frequency_cm-1": 566, "symmetry": "B2 (∥ b)", "relative_intensity": 0, "raman_active": true, "kinetic_energy": "F 45%, O 42%"}, {"frequency_cm-1": 587, "symmetry": "B2 (∥ b)", "relative_intensity": 1, "raman_active": true, "kinetic_energy": "O 47%, B 41%"}, {"frequency_cm-1": 588, "symmetry": "A1 (∥ c)", "relative_intensity": 0, "raman_active": true, "kinetic_energy": "O 62%, F 26%"}, {"frequency_cm-1": 600, "symmetry": "B1 (∥ a)", "relative_intensity": 0, "raman_active": true, "kinetic_energy": "O 69%, B 24%"}, {"frequency_cm-1": 613, "symmetry": "A1 (∥ c)", "relative_intensity": 0, "raman_active": true, "kinetic_energy": "O 59%, B 31%"}, {"frequency_cm-1": 644, "symmetry": "B2 (∥ b)", "relative_intensity": 0, "raman_active": true, "kinetic_energy": "O 69%, F 17%"}, {"frequency_cm-1": 670, "symmetry": "A1 (∥ c)", "relative_intensity": 2, "raman_active": true, "kinetic_energy": "B 70%, O 28%"}, {"frequency_cm-1": 673, "symmetry": "A2", "relative_intensity": null, "raman_active": true, "kinetic_energy": "B 60%, O 37%"}, {"frequency_cm-1": 674, "symmetry": "B2 (∥ b)", "relative_intensity": 10, "raman_active": true, "kinetic_energy": "B 65%, O 34%"}, {"frequency_cm-1": 678, "symmetry": "B1 (∥ a)", "relative_intensity": 30, "raman_active": true, "kinetic_energy": "O 49%, B 44%"}, {"frequency_cm-1": 697, "symmetry": "B1 (∥ a)", "relative_intensity": 0, "raman_active": true, "kinetic_energy": "B 57%, O 37%"}, {"frequency_cm-1": 703, "symmetry": "B2 (∥ b)", "relative_intensity": 5, "raman_active": true, "kinetic_energy": "O 53%, B 35%"}, {"frequency_cm-1": 729, "symmetry": "A2", "relative_intensity": null, "raman_active": true, "kinetic_energy": "O 62%, B 33%"}, {"frequency_cm-1": 729, "symmetry": "A1 (∥ c)", "relative_intensity": 10, "raman_active": true, "kinetic_energy": "O 48%, B 44%"}, {"frequency_cm-1": 784, "symmetry": "B1 (∥ a)", "relative_intensity": 26, "raman_active": true, "kinetic_energy": "O 52%, B 42%", "motion": "stretches B–O"}, {"frequency_cm-1": 785, "symmetry": "A2", "relative_intensity": null, "raman_active": true, "kinetic_energy": "B 53%, O 44%", "motion": "stretches B–O"}, {"frequency_cm-1": 796, "symmetry": "A2", "relative_intensity": null, "raman_active": true, "kinetic_energy": "O 82%, B 17%"}, {"frequency_cm-1": 808, "symmetry": "B1 (∥ a)", "relative_intensity": 5, "raman_active": true, "kinetic_energy": "O 75%, B 17%"}, {"frequency_cm-1": 811, "symmetry": "B2 (∥ b)", "relative_intensity": 7, "raman_active": true, "kinetic_energy": "O 65%, F 22%"}, {"frequency_cm-1": 820, "symmetry": "A1 (∥ c)", "relative_intensity": 2, "raman_active": true, "kinetic_energy": "O 74%, B 15%", "motion": "stretches B–O"}, {"frequency_cm-1": 842, "symmetry": "B2 (∥ b)", "relative_intensity": 14, "raman_active": true, "kinetic_energy": "B 52%, O 44%", "motion": "stretches B–O"}, {"frequency_cm-1": 865, "symmetry": "A1 (∥ c)", "relative_intensity": 5, "raman_active": true, "kinetic_energy": "O 48%, B 38%"}, {"frequency_cm-1": 876, "symmetry": "B1 (∥ a)", "relative_intensity": 26, "raman_active": true, "kinetic_energy": "O 59%, B 39%"}, {"frequency_cm-1": 957, "symmetry": "A2", "relative_intensity": null, "raman_active": true, "kinetic_energy": "B 55%, O 29%, F 16%", "motion": "stretches B–F"}, {"frequency_cm-1": 961, "symmetry": "A1 (∥ c)", "relative_intensity": 2, "raman_active": true, "kinetic_energy": "B 56%, O 33%"}, {"frequency_cm-1": 963, "symmetry": "B2 (∥ b)", "relative_intensity": 18, "raman_active": true, "kinetic_energy": "O 46%, B 44%"}, {"frequency_cm-1": 993, "symmetry": "B1 (∥ a)", "relative_intensity": 15, "raman_active": true, "kinetic_energy": "B 77%", "motion": "stretches B–F and B–O"}, {"frequency_cm-1": 998, "symmetry": "A1 (∥ c)", "relative_intensity": 43, "raman_active": true, "kinetic_energy": "B 68%, O 28%", "motion": "stretches B–O"}, {"frequency_cm-1": 1007, "symmetry": "A2", "relative_intensity": null, "raman_active": true, "kinetic_energy": "B 71%, O 29%", "motion": "stretches B–O"}, {"frequency_cm-1": 1019, "symmetry": "B2 (∥ b)", "relative_intensity": 33, "raman_active": true, "kinetic_energy": "B 75%", "motion": "stretches B–F"}, {"frequency_cm-1": 1023, "symmetry": "A1 (∥ c)", "relative_intensity": 100, "raman_active": true, "kinetic_energy": "B 71%, O 24%", "motion": "stretches B–O"}, {"frequency_cm-1": 1057, "symmetry": "B2 (∥ b)", "relative_intensity": 30, "raman_active": true, "kinetic_energy": "B 62%, O 36%", "motion": "stretches B–O"}, {"frequency_cm-1": 1059, "symmetry": "A2", "relative_intensity": null, "raman_active": true, "kinetic_energy": "O 57%, B 43%", "motion": "stretches B–O"}, {"frequency_cm-1": 1068, "symmetry": "A1 (∥ c)", "relative_intensity": 8, "raman_active": true, "kinetic_energy": "B 72%, O 25%", "motion": "stretches B–O"}, {"frequency_cm-1": 1074, "symmetry": "B1 (∥ a)", "relative_intensity": 23, "raman_active": true, "kinetic_energy": "B 62%, O 38%", "motion": "stretches B–O"}, {"frequency_cm-1": 1078, "symmetry": "B2 (∥ b)", "relative_intensity": 1, "raman_active": true, "kinetic_energy": "B 76%, O 23%", "motion": "stretches B–O"}, {"frequency_cm-1": 1185, "symmetry": "A1 (∥ c)", "relative_intensity": 1, "raman_active": true, "kinetic_energy": "O 62%, B 37%", "motion": "stretches B–O"}, {"frequency_cm-1": 1208, "symmetry": "A2", "relative_intensity": null, "raman_active": true, "kinetic_energy": "B 53%, O 46%", "motion": "stretches B–O"}, {"frequency_cm-1": 1221, "symmetry": "B1 (∥ a)", "relative_intensity": 47, "raman_active": true, "kinetic_energy": "O 51%, B 49%", "motion": "stretches B–O"}, {"frequency_cm-1": 1227, "symmetry": "B2 (∥ b)", "relative_intensity": 0, "raman_active": true, "kinetic_energy": "B 50%, O 50%", "motion": "stretches B–O"}, {"frequency_cm-1": 1335, "symmetry": "A2", "relative_intensity": null, "raman_active": true, "kinetic_energy": "B 75%, O 24%", "motion": "stretches B–O"}, {"frequency_cm-1": 1343, "symmetry": "A1 (∥ c)", "relative_intensity": 61, "raman_active": true, "kinetic_energy": "B 76%, O 24%", "motion": "stretches B–O"}, {"frequency_cm-1": 1387, "symmetry": "B1 (∥ a)", "relative_intensity": 83, "raman_active": true, "kinetic_energy": "B 78%, O 22%", "motion": "stretches B–O"}, {"frequency_cm-1": 1397, "symmetry": "A2", "relative_intensity": null, "raman_active": true, "kinetic_energy": "B 77%, O 23%", "motion": "stretches B–O"}, {"frequency_cm-1": 1409, "symmetry": "B1 (∥ a)", "relative_intensity": 5, "raman_active": true, "kinetic_energy": "B 70%, O 30%", "motion": "stretches B–O"}, {"frequency_cm-1": 1448, "symmetry": "A1 (∥ c)", "relative_intensity": 5, "raman_active": true, "kinetic_energy": "B 68%, O 32%", "motion": "stretches B–O"}, {"frequency_cm-1": 1451, "symmetry": "B2 (∥ b)", "relative_intensity": 16, "raman_active": true, "kinetic_energy": "B 68%, O 31%", "motion": "stretches B–O"}, {"frequency_cm-1": 1459, "symmetry": "B2 (∥ b)", "relative_intensity": 3, "raman_active": true, "kinetic_energy": "B 69%, O 30%", "motion": "stretches B–O"}]}, "ground_state": {"method": "r²SCAN", "program": "dft", "energy_above_hull_meV_per_atom": 0, "magnetic_order": "none"}, "notes_on_the_results": {"notes": ["The second strongest line, at 1387 cm⁻¹, is 83% as strong as the strongest, so a small error could make them change places.", "The Born charges, as means over directions and each element's atoms, are 2.52 for Sr, 2.33 for B, −1.58 for O and −1.03 for F. A line's dipole needn't follow from the mean Born charges, since their principal values run from 0.85 to 2.96 for B, from −2.69 to −0.74 for O and from −1.83 to −0.62 for F.", "The remaining notes are on the crystal's structure and ground state.", "The crystal's relaxation moved far from the starting structure."]}, "run_times": {"this_property": ["r²SCAN DFPT Γ-point phonons, permittivity and Born charges with their ground state (32 atoms, 32 k-points, further k-points of its own for the field's response): 86 s on 16 vCPUs (AMD EPYC)."]}}